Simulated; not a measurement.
{"fragment": "acac", "formula": "C5H7O2", "abbreviations": {"acac": "acetylacetonate, C5H7O2"}, "face": "RuAl(110)", "about": "Part of a network of reactions for the thermal atomic layer deposition of RuAl on itself. The slab was cut from the crystal at rev-vdW-DF2's lattice (a = 2.993 Å), and is 6.3 Å thick, with its lowest 50% of atoms held and Al and Ru outermost. In rev-vdW-DF2 its surface energy is 42% above that of the lowest face that was tried, (100), at chemical potentials midway between those of the film's equilibria with its two neighbouring solids. In rev-vdW-DF2's tests of this slab with Cl, CO and an adatom, a finer k-mesh than the energies' moved an energy of adsorption by up to 0.007 eV (0.4%), a wider cell (where the site was the same) by 0.01 eV (0.6%), and more held layers by 0.05 eV (2.7%), where the percentages are of those energies' mean size. The clean slab has no moment in rev-vdW-DF2, but r²SCAN+rVV10 has a magnetic state that is 1 meV an atom lower, which isn't used.", "method": "Plane-wave PAW DFT. rev-vdW-DF2 made the structures and vibrations, from starts that learned potentials proposed, and r²SCAN+rVV10, optB88-vdW and RPBE are single points on those structures. optB88-vdW is close kin to rev-vdW-DF2, so their agreement shows little, and RPBE has no dispersion, so it binds large fragments too weakly. A star marks what is adsorbed. Each fragment is alone in its cell on a clean face, where a film that grows is crowded and rough. Energies are electronic, with no zero-point energy unless they say so. The slab is Al32Ru32, with its lowest 32 atoms held, in a cell of 1.01 nm² by 22.5 Å, with a dipole correction. Its k-mesh is 2×2 shifted for structures and 3×3 for energies, which are extrapolated from a Gaussian smearing of 0.2 eV. Each energy had a search for lower electronic states. rev-vdW-DF2's also tested for a magnet, and the other methods have spin only where it found one. Free molecules and solids were relaxed in rev-vdW-DF2 too, in cells and meshes of their own, and each method has one cutoff for them and the slab. Atoms count as bonded within 1.22 times the sum of their covalent radii plus 0.1 Å, and hollows of different stacking aren't told apart. Wavenumbers are with the slab held still, so by the reduced mass the stretch of a bond to one of its atoms is too low, by up to about half where that atom is much the lighter.", "search": "The learned potential PET-MAD relaxed 112 starts, which were made by docking it at random sites. It then tried 96 changes to the lowest. Another learned potential relaxed 144 more starts. DFT relaxed 5 of the proposed structures.", "known_errors": ["Against 9 binding energies of H, O and small molecules on Ru, Rh and Ir, derived from measurements, the mean absolute error was 0.33 eV (29% of the mean size) in rev-vdW-DF2, 0.49 (43%) in r²SCAN+rVV10, 0.33 (29%) in optB88-vdW and 0.29 (25%) in RPBE. In rev-vdW-DF2, all of them were too strong. RPBE's error is mostly that of NH₃ and two alkanes, which it binds too weakly or not at all. In rev-vdW-DF2, 7 differences between them of over 0.2 eV (0.61 on average) were 25% off, and 100% had the right sign. So rev-vdW-DF2 missed our pass mark (0.2 eV and 25%, with differences under 50% off and 85% right in sign). Trends between faces are barely tested. No measured case had a halogen, a precursor or a large ligand, or was on Mo or a compound.", "A random 75 early fragments were searched again, about three times as hard and from another seed. In rev-vdW-DF2 that found a state over 0.1 eV lower (3% of a mean formation energy) in 6 of them, by at most 0.8 eV. The larger ones among them had had about 50 to 65 starts on PET-MAD, where later ones have 112."], "formation_energy_eV": {"reaction": "5 CH4(g) + 2 H2O(g) → acac* + 8.5 H2(g)", "rev-vdW-DF2": 3.37, "r²SCAN+rVV10": 3.85, "optB88-vdW": 3.27, "RPBE": 5.92, "range": "2.65 eV, 65% of their mean size (0.58 eV without RPBE)", "signs": "agree"}, "in_rev-vdW-DF2": {"bonded": "C to 1 Ru (×3); O to 1 Al; O to 1 Al and 1 Ru", "bonds_to_the_slab_Å": {"C5–Ru(s)": [2.35], "O6–Al(s)": [1.85], "C7–Ru(s)": [2.14], "C9–Ru(s)": [2.12], "O14–Al(s)": [1.95], "O14–Ru(s)": [2.17]}, "own_bonds_Å": {"C1–C5": 1.51, "C5–O6": 1.4, "C5–C7": 1.44, "C7–C9": 1.49, "C9–C10": 1.51, "C9–O14": 1.39}, "bader_charge_e": -1.65, "bader_charges_e": {"C1": 0.02, "C5": 0.35, "O6": -1.25, "C7": -0.12, "C9": 0.41, "C10": 0.03, "O14": -1.21}, "work_function_eV": {"clean": 4.91, "with_it": 4.36}, "d_band_centre_of_the_bonded_atoms_when_clean_eV": -0.83, "largest_move_of_a_slab_atom_Å": 0.13, "poses_and_their_eV_above_it_on_the_structures_mesh": [["C to 1 Ru (×3); O to 1 Al; O to 1 Al and 1 Ru", 0.0], ["C to 1 Ru (×3); O to 2 Al and 1 Ru; O to 1 Al and 1 Ru", 0.04], ["C to 1 Ru (×3); O to 1 Al and 1 Ru; O to 2 Al and 1 Ru", 0.04], ["C to 1 Ru (×3); O to 1 Al and 1 Ru; O to 2 Al and 1 Ru", 0.09], ["C to 1 Al and 1 Ru; O to 1 Al and 1 Ru (×2); C to 1 Ru (×2)", 0.36]], "structure_Å": "C1 0.00 0.00 2.90; H2 0.52 0.17 3.86; H3 -1.08 -0.02 3.07; H4 0.32 -0.99 2.53; C5 0.39 1.12 1.96; O6 1.74 1.09 1.60; C7 -0.29 2.38 2.06; H8 -1.19 2.37 2.69; C9 0.39 3.70 2.00; C10 1.32 4.07 3.13; H11 1.78 5.05 2.97; H12 2.11 3.31 3.23; H13 0.75 4.09 4.08; O14 -0.46 4.73 1.62; Ru(s) -0.81 1.83 0.06; Al(s) 1.89 1.98 -0.01; Ru(s) 1.00 4.33 0.06; Al(s) -1.66 4.37 0.13"}, "run_times": ["a search for a fragment's poses with the learned potential PET-MAD (78 atoms): 440 s on 16 vCPUs (Intel Xeon).", "relaxations with a learned potential, and not DFT (78 atoms): 27 s on one shared H100.", "rev-vdW-DF2 relaxation of a slab, 6 runs (64 to 78 atoms): 22 to 195 s each on 16 vCPUs (AMD EPYC, Intel Xeon).", "rev-vdW-DF2 single point on a slab, with a search for lower electronic states, 4 runs (64 to 78 atoms): 40 to 566 s each on 16 vCPUs (Intel Xeon).", "r²SCAN+rVV10 single point on a slab, with a search for lower electronic states, 2 runs (64 to 78 atoms): 60 to 146 s each on 16 vCPUs (AMD EPYC, Intel Xeon).", "optB88-vdW single point on a slab, with a search for lower electronic states, 2 runs (64 to 78 atoms): 61 to 70 s each on 16 vCPUs (Intel Xeon).", "RPBE single point on a slab, with a search for lower electronic states, 2 runs (64 to 78 atoms): 22 to 72 s each on 16 vCPUs (Intel Xeon).", "rev-vdW-DF2 force constants of an adsorbate by finite differences in the DFT code, 3 runs (78 atoms): 233 to 279 s each on 16 vCPUs (AMD EPYC)."]}